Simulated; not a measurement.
{"formula": "Cs2LiAgF4", "space_group": "I-4", "property": "refractive index and optical absorption", "method": {"name": "r²SCAN by independent particles, moved to HSE06's gap, without excitons, local fields, phonons or spin–orbit coupling", "program": "dft", "known_error": "In our tests on 54 crystals with direct gaps over 1.2 eV, it missed the refractive index measured below the gap by 3% on average, while Abbe numbers were about a quarter too high, and absorption near the edge was often only half the measured."}, "notes": ["The onsets rest on HSE06's gap, which is too narrow in such halides, and leave out excitons, which lower a real edge and so take back part of that error. In our tests on five, that gap lay from 1.5 eV under the measured edge of absorption to 0.3 above it.", "The remaining notes are on the crystal's structure and ground state.", "r²SCAN puts Cu's and Ag's filled d levels too high, so such a compound's gap is typically 1 to 2 eV too narrow, and can close."], "structure": {"cell": {"a": 6.568, "c": 7.189}, "sites": [["Cs", "2a", 0, 0, 0], ["Cs", "2c", 0, 0.5, 0.25], ["Li", "2b", 0, 0, 0.5], ["Ag", "2d", 0, 0.5, 0.75], ["F", "8g", 0.1387, 0.208, 0.6276]], "relaxed_in": "r²SCAN", "starting_structure": "a calculated one from the Alexandria database"}, "values": {"refractive_index_at_long_wavelengths": 1.56, "electronic_permittivity": 2.45, "refractive_index_at_589_nm": 1.58, "refractive_index_at_589_nm_by_polarisation": {"across c": 1.57, "along c": 1.59}, "birefringence_at_long_wavelengths": 0.012, "birefringence_at_589_nm": 0.013, "abbe_number": 63, "onset_of_direct_absorption_at_1_per_μm_eV": 5.56, "onset_above_band_gap_eV": 0.88, "onset_of_direct_absorption_at_10_per_μm_eV": 7.46, "direct_absorption_at_589_nm_per_μm": 0, "efficiency_of_an_ideal_solar_cell_0.5_μm_thick_by_direct_absorption_percent": 0.0}, "ground_state": {"method": "r²SCAN", "program": "dft", "energy_above_hull_meV_per_atom": 73, "magnetic_order": "none"}, "notes_on_the_results": {"notes": ["Every transition is moved up by 1.35 eV, which makes the least direct gap 4.71 eV, as in HSE06. The band gap in HSE06 is 4.68 eV, and without phonons nothing is absorbed between the two.", "The transition across r²SCAN's least direct gap, at Γ, is weak: its Kane energy 2|p|²/m is 0.02 eV, as a mean over polarisations (0.00 across c and 0.05 along c). The first transition at that point whose mean Kane energy is 1 eV or more lies 2.40 eV higher.", "Direct absorption that is under 1 per μm, but can still matter in a thick piece, begins at the least direct gap of 4.71 eV.", "Some polarisation reaches 1 per μm at 5.52 eV, and at 5.62 eV all of them do, a spread of 0.10 eV. By axis, it is first reached at 5.52 eV across c and 5.62 eV along c.", "Up to 12 eV, the mean ε₂, smoothed by 0.1 eV, has peaks of 1.9 at 8.3 eV, 1.7 at 9.1 eV and 1.8 at 10.6 eV."]}, "run_times": {"this_property": ["HSE06 single point (8 atoms, 32 k-points): 12 s on 16 vCPUs (Intel Xeon).", "r²SCAN single point with independent-particle optics (8 atoms, 108 k-points, 65 bands, k·p interpolation between the k-points): 32 s on 4 vCPUs (Intel Xeon).", "r²SCAN single point with independent-particle optics (8 atoms, 108 k-points, 1 k-point for the optics, 15 empty bands): 9 s on 4 vCPUs (Intel Xeon).", "Together these used 5.9 vCPU-minutes."]}}